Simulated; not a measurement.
{"formula": "Fr2Pd3Te4", "space_group": "Fmmm", "property": "spin–orbit splittings at the band edges", "method": {"name": "r²SCAN with spin–orbit coupling", "program": "dft", "known_error": "In our tests on 11 semiconductors with no atom heavier than tellurium, r²SCAN's split-off energies were typically 5% under the measured ones (in Carrier and Wei, arXiv:cond-mat/0403409), while its gaps are usually too narrow, and its spin splittings have had only one test against measurement (Sakano et al., arXiv:1205.3005)."}, "notes": ["The bands, and so the gap, were made self-consistent with spin–orbit coupling, with no atom moved.", "The crystal has an inversion, which with time reversal keeps every level twofold, so no band's spins are split.", "Coordinates of k are in the reciprocal axes of the conventional cell.", "The remaining notes are on the crystal's structure and ground state.", "Nearly all the compounds of Fr from which the hull is built are copies of like elements' compounds, so a missing competing phase is likelier than usual.", "Without spin–orbit coupling, a narrow gap in r²SCAN+rVV10 of a compound of Sb, Te, Hg or Tl can be too wide as well as too narrow."], "structure": {"cell": {"a": 6.916, "b": 11.971, "c": 14.639}, "sites": [["Fr", "8i", 0, 0, 0.3548], ["Pd", "4a", 0, 0, 0], ["Pd", "8e", 0.25, 0.25, 0], ["Te", "16m", 0, 0.167, 0.1175]], "relaxed_in": "r²SCAN+rVV10", "starting_structure": "a guess, made by putting other elements into another crystal's structure, with its cell estimated from like compounds, by learned potentials and a fit to DFT's volumes"}, "values": {"r²SCAN_gap_without_the_coupling_eV": 0.82, "r²SCAN_gap_with_the_coupling_eV": 0.79, "valence_top_at": "near k = (0.66, 0, 0)", "conduction_bottom_at": "near k = (0.41, 0, 1)", "valence_spin_splitting_meV": 0, "valence_spin_splitting_coefficient_α_eV_Å": 0, "conduction_spin_splitting_meV": 0, "conduction_spin_splitting_coefficient_α_eV_Å": 0}, "ground_state": {"method": "r²SCAN+rVV10", "program": "dft", "energy_above_hull_meV_per_atom": 0, "magnetic_order": "none"}, "notes_on_the_results": {"notes": ["Without the coupling, neither edge is a threefold level that lies clear of the other bands, so no split-off energy is given."]}, "run_times": {"this_property": ["r²SCAN single point, 2 runs (9 atoms): 20 s (32 k-points) and 37 s (135 k-points) on 4 vCPUs (Intel Xeon).", "r²SCAN single point with band energies (9 atoms, 105 k-points, bands at 89 k-points): 9 s on 16 vCPUs (AMD EPYC).", "r²SCAN single point with band energies, 2 runs (9 atoms, 105 k-points): 43 s (bands at 25 k-points) and 49 s (bands at 50 k-points) on 4 vCPUs (Intel Xeon).", "r²SCAN+SOC single point with band energies (9 atoms, 63 k-points, with a search for the band edges over many further k-points): 5.4 min on 16 vCPUs (Intel Xeon).", "Together these used 98 vCPU-minutes."]}}